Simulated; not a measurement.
{"formula": "Y5Pd2Ga", "space_group": "I4/mcm", "property": "magnetic ground state among collinear orders", "method": {"name": "r²SCAN", "program": "dft", "known_error": "On metals with no moment on V to Ni or in an f shell in our tests, it told rightly whether a magnet has a net moment or is an antiferromagnet in 4 of 7, gave moments to 7 of 18 that have no magnetic order, and made weak magnets' moments several times too large. Its competing phases and elements may have used any of our builds. Put on one zero, their energies agreed within 0.13 meV per atom in nine of ten, but about one magnetic run in fifty ended in another state."}, "notes": ["The moments are spins alone, and a site's is that within a sphere whose radius is about 0.4 of its atom's shortest bond.", "A label such as Y2 counts that element's sites, in the structure's order."], "caution": "Some of these results are doubtful; see the notes after them.", "structure": {"cell": {"a": 7.719, "c": 13.456}, "sites": [["Y", "4c", 0, 0, 0], ["Y", "16l", 0.1615, 0.6615, 0.1441], ["Pd", "8h", 0.3674, 0.8674, 0], ["Ga", "4a", 0, 0, 0.25]], "relaxed_in": "r²SCAN", "starting_structure": "a calculated one from the Alexandria database"}, "values": {"magnetic_order": "ferromagnetic", "kind_of_order_is_decided_in_this_method": false, "net_moment_μB_per_formula_unit": 0.68, "magnetisation_T": 0.039, "site_moments_μB": {"Y2": 0.05, "Ga": 0.04}, "spin_polarisation_at_fermi_level_percent": -1, "list_of_orders": [{"order": "parallel spins", "energy_meV_per_magnetic_atom": 0}, {"order": "no moments", "energy_meV_per_magnetic_atom": 4.3}]}, "ground_state": {"method": "r²SCAN", "program": "dft", "energy_above_hull_meV_per_atom": 29}, "notes_on_the_results": {"notes": ["By their coarse meshes of k-points, the list's energies can be several meV off.", "The polarisation is averaged over about 0.1 eV, and is negative since it favours the minority spin.", "The magnetic order is undecided, since a rougher run with opposed spins, which are slight within the atomic spheres, ended near or below parallel spins and wasn't followed up. The values are for the lowest of the other states. DFT often gives a metal weak moments that the real one lacks, so this one's may not be real.", "No state is clearly lower than this one, of those found from eight collinear starts. The list's distances and energies, per magnetic atom, are from rougher runs with fewer k-points, on the structure relaxed from parallel spins. With the two compared states relaxed and with the full k-points, the best other state lies 5.0 meV per magnetic atom higher. Most of the moment lies outside the spheres of the atoms that count as magnetic, so these energies aren't couplings between those atoms' spins. One rougher run, whose opposed spins are slight within the atomic spheres, ended 2.1 meV per magnetic atom above parallel spins, and isn't counted among the other states. So parallel spins may lead by less or not at all. The atoms that count as magnetic here are 4/5 of the Y."]}}